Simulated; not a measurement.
{"formula": "Na2TlAgBr6", "space_group": "R3", "property": "band gap", "method": {"name": "HSE06, without phonons or spin–orbit coupling, but for the values that name the coupling", "program": "dft", "known_error": "In our tests on 80 compounds of Cu or Ag, HSE06 missed the measured gap by 0.35 eV on average, and was usually too narrow."}, "notes": ["The change that spin–orbit coupling makes to the gap is from HSE06 made self-consistent with it.", "In our tests on five halides of Tl or Pb, HSE06's gap with the coupling was 0.4 to 1.0 eV narrower than the measured one."], "structure": {"cell": {"a": 7.198, "c": 19.263}, "sites": [["Na", "3a", 0, 0, 0], ["Na", "3a", 0, 0, 0.4949], ["Tl", "3a", 0, 0, 0.6904], ["Ag", "3a", 0, 0, 0.1958], ["Br", "9b", 0.0348, 0.6841, 0.2667], ["Br", "9b", 0.04, 0.3408, 0.7681]], "relaxed_in": "r²SCAN+rVV10", "starting_structure": "a calculated one from the Alexandria database"}, "values": {"band_gap_eV": 1.34, "gap_type": "direct", "valence_top_at": "Γ", "conduction_bottom_at": "Γ", "least_direct_gap_eV": 1.34, "band_gap_with_spin_orbit_eV": 1.33, "least_direct_gap_with_spin_orbit_eV": 1.33}, "ground_state": {"method": "r²SCAN+rVV10", "program": "dft", "energy_above_hull_meV_per_atom": 13, "band_gap_eV": 0.73, "band_gap_with_spin_orbit_eV": 0.73, "magnetic_order": "none"}, "run_times": {"this_property": ["HSE06 single point with band energies, 2 runs (10 atoms, bands at 1 k-point): 6 s (16 k-points) and 52 s (4×4×4 k-mesh) on 16 vCPUs.", "HSE06+SOC single point with band energies (10 atoms, 16 k-points, bands at 1 k-point): 89 s on 16 vCPUs (Intel Xeon).", "Together these used 39 vCPU-minutes."]}}